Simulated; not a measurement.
{"formula": "SnO2", "space_group": "I4/m", "property": "Mössbauer parameters", "of": {"nucleus": "119Sn"}, "method": {"name": "r²SCAN", "program": "dft", "known_error": "In our tests its isomer shifts missed 27 measured ones by 0.12 mm/s on average, and its splittings were typically a quarter off, and too large for tin(II)."}, "notes": ["The parameters are for atoms at rest. Velocities are for the γ ray of 23.87 keV. The splitting has the sign of eQVzz, for the excited level's tabulated quadrupole moment Q of −132 mb (Stone, IAEA, INDC(NDS)-0833, 2021).", "The isomer shift is against CaSnO₃ or SnO₂, from the density at the nucleus by a straight line that is fitted to the measured shifts of 27 sites. How well it ranks similar crystals hasn't been tested.", "Spin–orbit coupling is left out, which can move the gradients at and beside Sn. In our tests it moved some heavy elements' by next to nothing, and Bi's in Bi₂Se₃ by over half.", "The remaining notes are on the crystal's structure and ground state.", "The gap in r²SCAN is typically 20 to 30% too narrow, by our tests."], "values": {"sites": {"Sn": {"isomer_shift_mm_per_s": 0.15, "quadrupole_splitting_mm_per_s": -0.66, "Vzz_1e21_V_per_m2": 7.74, "asymmetry": 0.42, "Vzz_axis": "at right angles to c"}}}, "structure": {"cell": {"a": 10.655, "c": 3.19}, "sites": [["Sn", "8h", 0.1505, 0.334, 0], ["O", "8h", 0.0412, 0.6599, 0], ["O", "8h", 0.2903, 0.6566, 0]], "relaxed_in": "r²SCAN", "starting_structure": "a calculated one from the Materials Project"}, "ground_state": {"method": "r²SCAN", "program": "dft", "energy_above_hull_meV_per_atom": 107, "magnetic_order": "none"}, "notes_on_the_results": {"notes": ["By Löwdin's projections, Sn's valence shell holds 0.82 s and 1.42 p electrons, of which the p orbital along the axis of Vzz holds 0.45 electrons, and the two across it 0.48 each on average. These counts move charge from anions to cations, so they compare only between sites with like neighbours, and to about 0.03 electron. In our tests an imbalance of under 0.2 electron followed the gradient poorly. In a few test crystals an s electron was worth about +3.6 mm/s of shift, and a p electron −0.4.", "The remaining notes are on the crystal's structure and ground state.", "The crystal lies 107 meV per atom above another structure of this formula, one from the Materials Project in space group P4_2/mnm."]}, "run_times": {"this_property": ["r²SCAN single point with electric field gradients (12 atoms, 324 k-points): 23 s on 4 vCPUs (Intel Xeon).", "r²SCAN single point (12 atoms, 324 k-points): 33 s on 4 vCPUs (Intel Xeon).", "Together these used 3.7 vCPU-minutes."]}}